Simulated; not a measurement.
{"film": "amorphous ZrO₂", "guest": "Fe", "charge": "+2", "method": "Plane-wave PAW DFT in our DFT code, at Γ, in fixed periodic cells with one added atom of the guest. Many starts were proposed by a learned potential, and r²SCAN found every structure here, with a cutoff of 330 eV, coarse grids and a held total spin. Energies are single points at those structures, with a free spin and the program's search for lower electronic states, in r²SCAN, r²SCAN+rVV10 and PBEsol at 570 eV, and in HSE06 and DD-PBE0 at 510 eV. (The cutoffs are smooth, and the program's warnings quote their upper ends, 10% higher.) Another method may prefer another site, spin or path than r²SCAN's. DD-PBE0 is PBE0 with 1/ε∞ of exact exchange, here 0.22. A full shell with a wide gap was tested for a magnetic state only in r²SCAN. There is no spin–orbit coupling, and no thermal or zero-point term. A cell's highest filled and lowest empty Kohn–Sham levels are given where they lie at the guest, shifted for its images, which can put them outside the gap.", "cells": "The film is modelled by 6 periodic cells, with no surface, which were chosen from 12 for a low energy and a wide gap. First the learned potential PET-MAD-S 1.6 quenched them from the melt at a median rate of about 70 K/ps, with springs to keep hot anions from pairing. r²SCAN, in an earlier build of our DFT code, then aged each by keeping whichever of over 100 local disturbances lowered it, and r²SCAN+rVV10 relaxed it to zero stress. This record uses 3 of them.", "check_against_measurements": "This film and charge haven't been checked. In the method's main check, which it missed, singly charged ions' barriers in SiO₂ and As₂Se₃ were about a quarter too low. Six looser comparisons were from 56% too low to 31% too high, and four disputed or doubtful measurements were missed by factors of 2 to 9.", "known_errors": "Cells' barriers scatter by a median 21% of their mean. A missed chain leaves a barrier too high, and a missed site too low. Searched twice as hard from another seed, 11 barriers under 2.8 eV moved by a mean of 7% (37% at worst). Higher ones are usually too high: 11 moved by a mean of 12% (39% at worst), mostly downwards. The RPA, at r²SCAN's structures, differed from 113 full shells' barriers by a mean of 4%, and VASP's r²SCAN from 14 barriers by 1%. In cells four times as large, 9 barriers at charge +1 moved by a mean of 1.4%, and 3 other saddles weren't found again. Real films have rarer and deeper traps, and other defects, than a few small cells do.", "film_alone": {"atoms_in_a_cell": {"O": 72, "Zr": 36}, "density_g_per_cm3": 5.51, "r²SCAN_permittivity_at_Γ_as_a_median_of_three_cells": {"static": 21.48, "optical": 4.61}, "gap_at_Γ_eV": {"r²SCAN": 4.1, "r²SCAN+rVV10": 4.09, "PBEsol": 3.59, "HSE06": 5.17, "DD-PBE0": 5.66}}, "definitions": "A cell's barrier is the highest top on the lowest chain of hops found that takes the guest from its lowest site to a site at least 10 Å away, and counts from the lowest site. The search, in r²SCAN, pulled the guest from the low sites in many directions, ran elastic bands between some of them, converged the saddles that mattered, and relaxed to both sides of each. The other methods were run only at the first site and r²SCAN's one or two highest tops, so they can miss their own highest. It's that atom's own barrier, with no field and no other defect. The charge is the whole cell's, and the barrier has no correction for its images. The film's strain energy is that of its atoms as they stand, with the guest taken away, over the untouched film. Its lasting change compares the last site with the first, each emptied and relaxed. Two of the film's atoms count as bonded up to 0.33 Å over their covalent radii's sum, unless both are Si, Ge, B or P and they share two or more N, O or C neighbours. A bond is listed as broken or made only if their distance also changes by over 0.5 Å, and a metal's contacts with metals, Si or Ge aren't listed.", "this_charge's_mean_energy_over_the_stablest_at_mid-gap_eV": {"r²SCAN": 0.0, "HSE06": 0.0}, "mean_barrier_eV": {"r²SCAN": 2.82, "r²SCAN+rVV10": 2.82, "PBEsol": 2.43, "HSE06": 2.97, "DD-PBE0": 2.94}, "methods_spread_percent_of_r²SCAN's": 19, "methods_agree_on_the_cells'_order": true, "rates": {"about": "log₁₀ of the rate a second of such a move, from each method's mean barrier, with an assumed prefactor of 10¹³ a second, no field, and the film and the charge unchanged. An error of 0.2 eV is 1.5 powers of ten at 400 °C.", "100 °C": {"r²SCAN": -25.1, "r²SCAN+rVV10": -25.1, "PBEsol": -19.8, "HSE06": -27.1, "DD-PBE0": -26.7, "r²SCAN's_slowest_and_fastest_cells": [-26.3, -24.4]}, "400 °C": {"r²SCAN": -8.1, "r²SCAN+rVV10": -8.1, "PBEsol": -5.2, "HSE06": -9.2, "DD-PBE0": -9.0, "r²SCAN's_slowest_and_fastest_cells": [-8.8, -7.7]}}, "by_cell": {"cell 1": {"search": "14 paths that a learned potential proposed, 381 pulls and 31 bands met 123 sites and 56 converged saddles, in 14,044 force calls, of which the last 3,941 gained little or nothing.", "barrier_eV": {"r²SCAN": 2.77, "r²SCAN+rVV10": 2.77, "PBEsol": 2.42, "HSE06": 2.93, "DD-PBE0": 2.91}, "r²SCAN": {"lowest_site": {"film's_bonds_changed": {"broken": {"Zr–O": 1}}, "neighbours_Å": "O 1.91, O 2.02, O 2.04, O 2.13, O 2.38", "guest's_Bader_charge_e": 1.41, "cell's_moment_μB": 4.0, "guest's_Hirshfeld_moment_μB": 3.56, "highest_filled_level": {"over_the_film's_valence_edge_eV": 1.77, "share_on_the_guest": 0.78}, "lowest_empty_level": {"over_the_film's_valence_edge_eV": 3.27, "share_on_the_guest": 0.7}, "film's_strain_energy_eV": 1.98, "atoms_within_3.6_Å_of_the_guest_xyz": "O -0.50 1.76 -0.52; O 1.32 -1.17 1.00; O -1.38 -1.50 0.07; O -0.20 -0.22 -2.11; O -1.42 0.69 1.79; O 2.12 1.23 1.41; Zr 3.00 -0.18 0.10; O 2.43 1.57 -1.19; Zr 0.11 -3.10 0.41; Zr -2.25 0.52 -2.26; O 0.80 -2.72 -1.54; Zr -2.32 -1.20 2.01; Zr -1.86 2.62 0.82; O -3.11 1.31 -0.48; O 2.77 -0.91 -1.77; Zr 0.95 3.17 -1.05; Zr 1.74 0.56 -2.96; Zr 2.02 -0.23 2.97"}, "highest_top": {"distance_from_the_lowest_site_Å": 6.4, "film's_bonds_changed_since_then": {"broken": {"Zr–O": 5}, "made": {"Zr–O": 5}}, "neighbours_Å": "O 1.85, O 1.91, O 2.02, O 2.04, O 2.11", "guest's_Bader_charge_e": 1.42, "cell's_moment_μB": 4.0, "guest's_Hirshfeld_moment_μB": 3.5, "highest_filled_level": {"over_the_film's_valence_edge_eV": 1.41, "share_on_the_guest": 0.63}, "lowest_empty_level": {"over_the_film's_valence_edge_eV": 3.12, "share_on_the_guest": 0.63}, "film's_strain_energy_eV": 4.61, "atoms_within_3.6_Å_of_the_guest_xyz": "O -1.81 0.21 0.30; O 0.36 -1.78 0.59; O -0.29 1.74 -0.99; O 1.85 0.05 -0.88; O 0.70 1.30 1.51; Zr 0.74 0.05 -2.59; Zr -1.56 2.15 1.02; Zr 2.67 0.86 0.84; Zr 1.82 -2.59 -0.55; O -1.59 -1.55 -2.44; O 1.08 -1.99 -2.46; Zr -2.92 -1.03 1.36; O -0.84 0.93 -3.37"}, "hops": [{"top_eV": 2.46, "neighbours_at_the_top_Å": "O 1.93, O 1.97, O 1.98, O 2.11, O 2.46, Zr 2.74", "next_site_eV": 2.02, "neighbours_there_Å": "O 1.92, O 1.95, O 1.95, O 2.08, O 2.22, Zr 2.77", "guest_moves_Å": 4.6, "film's_largest_move_Å": 1.1, "lesser_sites_passed": 3}, {"top_eV": 2.58, "neighbours_at_the_top_Å": "O 1.89, O 1.95, O 1.95, O 2.15, O 2.28", "next_site_eV": 2.1, "neighbours_there_Å": "O 1.91, O 1.97, O 2.07, O 2.12, O 2.27", "guest_moves_Å": 1.7, "film's_largest_move_Å": 1.4, "lesser_sites_passed": 2}, {"top_eV": 2.77, "neighbours_at_the_top_Å": "O 1.85, O 1.91, O 2.02, O 2.04, O 2.11", "next_site_eV": 1.23, "neighbours_there_Å": "O 1.90, O 1.91, O 1.96, O 2.10, O 2.31", "guest_moves_Å": 2.5, "film's_largest_move_Å": 2.3}, {"top_eV": 1.61, "neighbours_at_the_top_Å": "O 1.87, O 1.94, O 1.95, O 2.21", "next_site_eV": 1.11, "neighbours_there_Å": "O 1.94, O 1.95, O 2.04, O 2.11, O 2.16", "guest_moves_Å": 2.0, "film's_largest_move_Å": 0.8, "lesser_sites_passed": 2}, {"top_eV": 2.35, "top_is": "the highest point of a pull or a band, as no saddle converged", "neighbours_at_the_top_Å": "O 2.01, O 2.06, O 2.08, O 2.44, O 2.50, O 2.58", "next_site_eV": 1.63, "neighbours_there_Å": "O 1.92, O 1.99, O 2.02, O 2.13, O 2.18", "guest_moves_Å": 3.1, "film's_largest_move_Å": 0.7}], "film's_bonds_changed_at_the_end": {"broken": {"Zr–O": 1}, "made": {"Zr–O": 2}}, "lasting_change_in_the_film_eV": 0.0}}, "cell 2": {"search": "38 paths that a learned potential proposed, 475 pulls and 20 bands met 167 sites and 90 converged saddles, in 19,608 force calls, of which the last 3,819 gained little or nothing. It had gone on from a lower site that was found after it first ended.", "barrier_eV": {"r²SCAN": 2.78, "r²SCAN+rVV10": 2.78, "PBEsol": 2.36, "HSE06": 2.85, "DD-PBE0": 2.82}, "r²SCAN": {"lowest_site": {"film's_bonds_changed": {"broken": {"Zr–O": 5}, "made": {"Zr–O": 5}}, "neighbours_Å": "O 1.91, O 2.08, O 2.17, O 2.19, O 2.42, O 2.42", "guest's_Bader_charge_e": 1.47, "cell's_moment_μB": 4.0, "guest's_Hirshfeld_moment_μB": 3.6, "highest_filled_level": {"over_the_film's_valence_edge_eV": 2.54, "share_on_the_guest": 0.87}, "film's_strain_energy_eV": 2.55, "atoms_within_3.6_Å_of_the_guest_xyz": "O -1.36 -0.02 -1.34; O 0.87 1.05 1.57; O 1.36 -1.54 -0.68; O -0.70 -1.76 1.09; O 0.73 1.99 -1.16; O -1.74 1.49 0.77; Zr 1.25 2.93 0.49; Zr -2.32 1.91 -1.26; Zr 0.43 -3.23 0.31; Zr -0.92 1.58 2.73"}, "highest_top": {"distance_from_the_lowest_site_Å": 9.6, "film's_bonds_changed_since_then": {"broken": {"Zr–O": 4}, "made": {"Zr–O": 4}}, "neighbours_Å": "O 1.89, O 1.99, O 2.10, O 2.26, O 2.31, Zr 2.64", "guest's_Bader_charge_e": 1.33, "cell's_moment_μB": 4.0, "guest's_Hirshfeld_moment_μB": 3.49, "highest_filled_level": {"over_the_film's_valence_edge_eV": 1.15, "share_on_the_guest": 0.76}, "lowest_empty_level": {"over_the_film's_valence_edge_eV": 2.42, "share_on_the_guest": 0.72}, "film's_strain_energy_eV": 2.67, "atoms_within_3.6_Å_of_the_guest_xyz": "O -0.86 1.20 1.17; O 1.63 -1.09 -0.33; O -0.14 -1.71 1.22; O 0.64 1.80 -1.21; O -0.32 -0.99 -2.06; Zr 1.61 0.13 -2.09; Zr 0.03 -2.74 -0.78; Zr -1.60 -0.71 2.31; O -2.93 -0.59 0.83; Zr -0.81 3.19 -0.61; O 3.21 1.18 -0.56; O -2.04 -2.73 -0.90; Zr 1.94 -2.32 1.85"}, "hops": [{"top_eV": 1.78, "top_is": "a site with next to no barrier beside it", "neighbours_at_the_top_Å": "O 1.85, O 1.88, O 2.02", "next_site_eV": 0.01, "neighbours_there_Å": "O 1.91, O 2.08, O 2.16, O 2.17, O 2.42, O 2.44", "guest_moves_Å": 0.0, "film's_largest_move_Å": 0.4, "lesser_sites_passed": 1}, {"top_eV": 1.66, "neighbours_at_the_top_Å": "O 1.87, O 1.99, O 2.05, O 2.05, O 2.15", "next_site_eV": 1.32, "neighbours_there_Å": "O 1.91, O 2.02, O 2.03, O 2.04, O 2.04", "guest_moves_Å": 2.1, "film's_largest_move_Å": 1.2}, {"top_eV": 2.71, "neighbours_at_the_top_Å": "O 1.87, O 1.97, O 2.01, O 2.02, O 2.10", "next_site_eV": 1.94, "neighbours_there_Å": "O 1.81, O 1.91, O 2.02, O 2.09, O 2.21", "guest_moves_Å": 0.9, "film's_largest_move_Å": 3.0, "lesser_sites_passed": 3}, {"top_eV": 2.57, "neighbours_at_the_top_Å": "O 1.95, O 1.98, O 2.08, O 2.13, O 2.15, O 2.23, Zr 2.77", "next_site_eV": 2.06, "neighbours_there_Å": "O 1.94, O 1.94, O 2.00, O 2.06, O 2.21", "guest_moves_Å": 3.7, "film's_largest_move_Å": 1.4, "lesser_sites_passed": 7}, {"top_eV": 2.72, "neighbours_at_the_top_Å": "O 1.81, O 1.91, O 2.09, O 2.53", "next_site_eV": 1.93, "neighbours_there_Å": "O 1.88, O 1.98, O 2.01, O 2.10, O 2.44", "guest_moves_Å": 1.9, "film's_largest_move_Å": 0.7}, {"top_eV": 2.78, "neighbours_at_the_top_Å": "O 1.89, O 1.99, O 2.10, O 2.26, O 2.31, Zr 2.64", "next_site_eV": 1.62, "neighbours_there_Å": "O 2.08, O 2.09, O 2.17, O 2.17, O 2.28, O 2.40, Zr 2.78", "guest_moves_Å": 4.0, "film's_largest_move_Å": 1.1, "lesser_sites_passed": 5}], "film's_bonds_changed_at_the_end": {"broken": {"Zr–O": 5}, "made": {"Zr–O": 4}}, "lasting_change_in_the_film_eV": -0.99}}, "cell 3": {"search": "10 paths that a learned potential proposed, 398 pulls and 11 bands met 135 sites and 36 converged saddles, in 12,423 force calls, of which the last 5,064 gained little or nothing.", "barrier_eV": {"r²SCAN": 2.91, "r²SCAN+rVV10": 2.9, "PBEsol": 2.5, "HSE06": 3.14, "DD-PBE0": 3.09}, "r²SCAN": {"lowest_site": {"film's_bonds_changed": {"broken": {"Zr–O": 11}, "made": {"Zr–O": 11}}, "neighbours_Å": "O 1.89, O 1.95, O 1.96, O 2.18", "guest's_Bader_charge_e": 1.4, "cell's_moment_μB": 4.0, "guest's_Hirshfeld_moment_μB": 3.54, "highest_filled_level": {"over_the_film's_valence_edge_eV": 1.79, "share_on_the_guest": 0.83}, "lowest_empty_level": {"over_the_film's_valence_edge_eV": 3.37, "share_on_the_guest": 0.66}, "film's_strain_energy_eV": 1.93, "atoms_within_3.6_Å_of_the_guest_xyz": "O 0.90 -1.58 -0.52; O 0.26 -0.38 1.90; O -0.32 1.89 -0.43; O -0.91 -0.37 -1.95; O -2.36 0.52 1.64; O 1.64 0.83 -2.28; Zr -2.16 1.37 -1.52; O 2.47 1.47 0.93; Zr 1.75 2.36 -0.83; Zr -0.14 -2.43 -2.09; O -1.71 -2.42 1.42; Zr 2.30 0.21 2.58; Zr -0.89 0.87 3.24"}, "highest_top": {"distance_from_the_lowest_site_Å": 6.6, "film's_bonds_changed_since_then": {"broken": {"Zr–O": 12}, "made": {"Zr–O": 14}}, "neighbours_Å": "O 1.88, O 1.94, O 2.03, O 2.05, O 2.50, Zr 2.63", "guest's_Bader_charge_e": 1.37, "cell's_moment_μB": 4.0, "guest's_Hirshfeld_moment_μB": 3.48, "highest_filled_level": {"over_the_film's_valence_edge_eV": 1.69, "share_on_the_guest": 0.69}, "lowest_empty_level": {"over_the_film's_valence_edge_eV": 3.17, "share_on_the_guest": 0.7}, "film's_strain_energy_eV": 4.5, "atoms_within_3.6_Å_of_the_guest_xyz": "O 1.09 -1.52 -0.23; O -1.00 1.59 0.45; O -0.28 -0.43 1.96; O -1.34 -0.28 -1.52; O 1.61 1.90 0.11; Zr 0.79 1.42 2.07; O 2.18 -0.29 1.81; Zr -1.36 1.93 -1.61; Zr -0.63 -2.70 -0.85; Zr 0.98 -2.04 2.15; O 0.48 1.85 -2.59; O -0.75 -2.93 1.17; Zr 3.42 -0.92 0.15"}, "hops": [{"top_eV": 1.82, "top_is": "the highest point of a pull or a band, as no saddle converged", "neighbours_at_the_top_Å": "O 1.82, O 1.98, O 2.01, O 2.31", "next_site_eV": 0.15, "neighbours_there_Å": "O 2.00, O 2.02, O 2.19, O 2.22, O 2.24, O 2.34", "guest_moves_Å": 0.9, "film's_largest_move_Å": 0.8}, {"top_eV": 2.85, "neighbours_at_the_top_Å": "O 1.90, O 1.97, O 2.02, O 2.13, O 2.26, Zr 2.59", "next_site_eV": 1.78, "neighbours_there_Å": "O 2.09, O 2.09, O 2.11, O 2.13, O 2.23", "guest_moves_Å": 3.9, "film's_largest_move_Å": 2.3, "lesser_sites_passed": 1}, {"top_eV": 1.94, "top_is": "a site with next to no barrier beside it", "neighbours_at_the_top_Å": "O 2.07, O 2.08, O 2.12, O 2.13, O 2.27", "next_site_eV": 1.72, "neighbours_there_Å": "O 1.96, O 1.99, O 2.04, O 2.08", "guest_moves_Å": 0.7, "film's_largest_move_Å": 0.6, "lesser_sites_passed": 1}, {"top_eV": 2.91, "neighbours_at_the_top_Å": "O 1.88, O 1.94, O 2.03, O 2.05, O 2.50, Zr 2.63", "next_site_eV": 0.51, "neighbours_there_Å": "O 1.89, O 2.01, O 2.08, O 2.10, O 2.17, Zr 2.71", "guest_moves_Å": 5.1, "film's_largest_move_Å": 0.5, "lesser_sites_passed": 6}, {"top_eV": 0.86, "neighbours_at_the_top_Å": "O 1.89, O 2.03, O 2.06, O 2.10, O 2.16", "next_site_eV": 0.2, "neighbours_there_Å": "O 1.92, O 1.97, O 2.03, O 2.15, O 2.19", "guest_moves_Å": 0.1, "film's_largest_move_Å": 1.3}, {"top_eV": 2.59, "neighbours_at_the_top_Å": "O 1.82, O 1.83, O 2.01, O 2.55", "next_site_eV": 2.53, "neighbours_there_Å": "O 1.84, O 1.85, O 2.02, O 2.11", "guest_moves_Å": 1.9, "film's_largest_move_Å": 0.9}], "film's_bonds_changed_at_the_end": {"broken": {"Zr–O": 14}, "made": {"Zr–O": 13}}, "lasting_change_in_the_film_eV": -0.12}}}, "run_times": ["further relaxations at one charge, in r²SCAN at the searches' cutoff, in our DFT code, 3 runs (109 atoms): 137 to 149 s each on one H100.", "a stretch of the search for hops, in r²SCAN at the searches' cutoff, in our DFT code, 9 runs (109 atoms): 787 to 2,390 s each on one H100.", "searches for saddles and their ends with a learned potential, and not DFT, 8 runs (109 atoms): 192 to 322 s each on one shared H100.", "saddles from proposed paths, in r²SCAN at the searches' cutoff, in our DFT code, 4 runs (109 atoms): 290 to 611 s each on one H100.", "bands that could complete a lower chain, in r²SCAN at the searches' cutoff, in our DFT code, 4 runs (109 atoms): 91 to 97 s each on one H100.", "single points in r²SCAN, with the search for lower states, in our DFT code, 11 runs (108 to 109 atoms): 66 to 1,415 s each on 8 vCPUs (AMD EPYC 9755).", "single points in r²SCAN, then r²SCAN+rVV10, then PBEsol, with the search for lower states, in our DFT code, 9 runs (109 atoms): 397 to 649 s each on 8 vCPUs (AMD EPYC 9755).", "single points in HSE06, then DD-PBE0, with the search for lower states, in our DFT code, 9 runs (109 atoms): 36 to 46 s each on one H100.", "relaxations of the film with the guest taken out, in r²SCAN at the searches' cutoff, in our DFT code, 4 runs (108 atoms): 178 to 461 s each on 4 vCPUs (AMD EPYC 9755)."]}